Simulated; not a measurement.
{"formula": "Na2BiMoF8", "space_group": "P2/m", "property": "Bader charges", "method": {"name": "r²SCAN+U (U = 2.7 eV on Mo), with Bader's analysis of the density", "program": "our DFT code", "known_error": "In our tests on over 100 crystals, our DFT code's and VASP's mean charges of an element differed by 0.01 e in the median, and by about 0.3 e at most, in perchlorates, where our DFT code's match a calculation with all the electrons."}, "notes": ["A Bader charge is not an oxidation state: in a salt it's usually smaller, and in an alloy it also counts how the atoms share the space.", "Our own script averages the atoms' charges, and gives any maximum of the density on a bond between two like atoms of a non-metal or metalloid to those atoms.", "The values leave out spin–orbit coupling.", "The remaining notes are on the crystal's structure and ground state.", "The gap in r²SCAN+U may be too narrow, but a U on Mo or W can also open a gap in a crystal that is really a metal.", "r²SCAN+U can choose the wrong magnetic order, or give one to a crystal that really has none."], "values": {"mean_charges_e": {"Na": 0.91, "Bi": 2.27, "Mo": 2.18, "F": -0.79}, "mean_basin_volumes_Å3": {"Na": 8.1, "Bi": 16.7, "Mo": 12.9, "F": 14.4}}, "structure": {"cell": {"a": 4.062, "b": 7.336, "c": 5.44, "beta": 93}, "sites": [["Na", "2i", 0, 0.2647, 0], ["Bi", "1g", 0.5, 0, 0.5], ["Mo", "1h", 0.5, 0.5, 0.5], ["F", "2m", 0.0162, 0, 0.2581], ["F", "2n", 0.0857, 0.5, 0.2684], ["F", "4o", 0.4365, 0.2694, 0.7292]], "relaxed_in": "r²SCAN+U (U = 2.7 eV on Mo)", "starting_structure": "a calculated one from the Alexandria database"}, "ground_state": {"method": "r²SCAN+U", "program": "our DFT code", "energy_above_hull_meV_per_atom": 49, "magnetic_order": "antiferromagnetic"}, "run_times": {"this_property": ["Our DFT code, r²SCAN+U single point with Bader charges (24 atoms, 120 k-points, spin-polarised): 39 s on 16 vCPUs (Intel Xeon)."]}}